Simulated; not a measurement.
{"formula": "Na3SbO3", "space_group": "I-43m", "property": "point defect", "of": {"defect": "N on O's site"}, "method": {"name": "r²SCAN supercell at one k-point, searched from several starting structures in PBEsol, relaxed in VASP, given its energies by single points in our DFT code, corrected for its size, and set against HSE06's band edges", "program": "VASP 6.6.1 for the supercells' structures, with our DFT code for their energies, our DFT code for the band edges and the permittivity, and pydefect 0.10.1 for the correction", "known_error": "Twenty-four acceptors' levels were 0.26 eV from measured ones on average, and mostly too deep; formation energies were 0.5 eV off for Schottky and Frenkel pairs, nearly all in halides, and a like calculation of neutral oxygen vacancies was 0.8 eV off. All those tests but the oxygen vacancies' had VASP's energies for the supercells, and not our DFT code's. The cells weren't relaxed again in our DFT code, which would usually change the energies only slightly. A capture's relaxation and emission peak are more sensitive to that."}, "notes": ["N₂ and O₂ are taken as no richer than at 1000 K and 1 bar, and all else is at 0 K.", "Each charge's spin was chosen at a k-point that splits degenerate levels, and in PBEsol unless another came close there, so a higher one may be the true one. Only the nearest neighbours are listed, so longer bonds may be left out. HSE06 often makes so wide a gap too narrow, by a few tenths of an eV or, in the widest, by over 2 eV, so levels may lie further from one edge or both than is given, and one just inside the true gap may be missed. The edges' error also passes into the formation energies of charged states, and of those with a shallow or localised carrier.", "The remaining notes are on the crystal's structure and ground state.", "The gap in r²SCAN is typically 20 to 30% too narrow, by our tests."], "caution": "Some of these results are doubtful; see the notes after them.", "structure": {"cell": {"a": 9.465}, "sites": [["Na", "24g", 0.1216, 0.1216, 0.3972], ["Sb", "8c", 0.3547, 0.3547, 0.3547], ["O", "24g", 0.1304, 0.1304, 0.6486]], "relaxed_in": "r²SCAN", "starting_structure": "a calculated one from the Materials Project"}, "values": {"host_band_gap_eV": 4.08, "stable_charges": [0, -1], "further_charges_may_be_stable": true, "transition_levels": [{"charges": "0/-1", "above_valence_band_eV": 1.91, "below_conduction_band_eV": 2.18}], "formation_energy_with_fermi_level_at_valence_band_top_eV": {"0": 2.85, "-1": 4.76}, "formation_energy_with_fermi_level_in_mid_gap_eV": 2.72, "growth_for_these_energies": {"favours_the_defect": "most", "chemical_potentials_from_elements_at_0_K_eV": {"N": -1.03, "O": -3.2}, "in_equilibrium_with": ["N₂ gas at 1000 K and 1 bar", "solid Na₃Sb from the Materials Project"]}, "unpaired_electrons": {"0": 1, "-1": 0}, "capture_of_a_carrier": {"charge_before": 0, "captures": "electron", "zero_phonon_line_eV": 2.18, "relaxation_energy_eV": 0.55, "mean_phonon_energy_meV": 49, "huang_rhys_factor": null, "classical_barrier_to_nonradiative_capture_eV": null, "emission_peak_if_radiative_eV": 1.63, "emission_width_at_300_K_eV": 0.45}}, "ground_state": {"method": "r²SCAN", "program": "our DFT code", "energy_above_hull_meV_per_atom": 0, "magnetic_order": "none"}, "notes_on_the_results": {"notes": ["Charges from +3 to −1 were calculated, in a supercell of 56 atoms whose images lie 9.5 Å apart. There, at one mean-value k-point, away from Γ, VASP relaxed 15 defect structures with PBEsol, and then, with r²SCAN, the best at each charge that the defect held. A relaxation stops, often at its first step in the second functional, once it is predicted to gain under 4 meV more in the first or 8 meV in the second, and that gain is counted. One that runs out of steps may have up to 50 meV left. The size correction (after Kumagai and Oba) uses a static permittivity of 6.5.", "Aligned by the mean electrostatic potential, HSE06's valence-band top lies 0.44 eV below r²SCAN's, and its conduction-band bottom 0.24 eV above r²SCAN's, whose gap is 3.40 eV with the supercell's settings. These values leave out spin–orbit coupling, which narrows the ground state's gap by 0.05 eV. Unless it is said below, a deep level stays put while those edges move, so its depth changes by that edge's shift.", "The formation energies and levels are from single points in our DFT code with r²SCAN, at the same k-point, on the structures that VASP relaxed: the perfect cell's and the defect's at charges of +3, +2, +1, 0 and −1. The elements' energies are our DFT code's too, as the chemical potentials are. The structures, the spins, the orbitals that decide which states count and the relaxation that follows a capture are VASP's. So are r²SCAN's own gap and band edges above, and the energy by which the perfect crystal traps a carrier, which therefore compares only roughly with the energies here.", "At a charge of −1, it has 1 Sb at 1.95 Å and 5 Na at 2.35 to 2.39 Å, where O had 1 Sb at 1.96 Å and 5 Na at 2.38 to 2.43 Å. At a charge of 0, with one unpaired electron and 65% of the atoms' spin on one N, it has 1 Sb at 1.98 Å and 5 Na at 2.41 to 2.46 Å, where O had 1 Sb at 1.96 Å and 5 Na at 2.38 to 2.43 Å. At a charge of +1, with two unpaired electrons and 57% of the atoms' spin on one N, it has 1 Sb at 2.05 Å and 5 Na at 2.48 to 2.53 Å, where O had 1 Sb at 1.96 Å and 5 Na at 2.38 to 2.43 Å.", "At a charge of 0 the defect can capture an electron from the conduction-band bottom, which frees 2.18 eV. The atoms then move, by 1.7 amu^½ Å in mass-weighted distance, and give 0.55 eV to phonons, so the emission peaks at 1.63 eV. Of that relaxation, 0.31 eV is the correction for the cell's size, mostly for the ions' polarisation beyond it. The motion and its forces are only those within the cell. By the forces that set off that motion, the phonons' mean energy is 49 meV. That makes the band 0.38 eV wide at half its height in the cold, and 0.45 eV at 300 K. The classical barrier to capture and the Huang–Rhys factor are too sensitive to the small forces that were left on the initial structure to be given. Any error in HSE06's gap passes into these energies. Stiff modes rule the phonons' mean energy, so a Huang–Rhys factor made from it would be a lower bound. The electron is taken from its band's edge, though by this method it first traps itself in this crystal, by perhaps 0.51 eV, which would lower the zero-phonon line by as much. In our tests in GaN, this method's emission peaks were 0.15 to 0.9 eV too low.", "The spin isn't settled, since with no unpaired electrons the charge of +1 lies only about 0.08 eV higher than with two.", "At a charge of +1, but for the move of the valence-band top to HSE06's, holes are bound hardly more deeply than in the perfect crystal, if at all, and may lie on the host. So that charge isn't counted. Whether a charge more positive than 0 is stable isn't known, since that turns on an energy that this method can't give.", "These numbers aren't settled, and are only for information. With the Fermi level at the valence-band top, the formation energy came out at 4.09 eV at a charge of +3, 2.99 eV at +2 and 2.49 eV at +1. Counted from the valence-band top, the runs put the level (+1/0) at 0.36 eV."]}, "run_times": {"this_property": ["Our DFT code, HSE06 single point with band energies (28 atoms, 3×3×3 k-mesh, bands at 2 k-points): 69 s on 16 vCPUs (AMD EPYC).", "Our DFT code, r²SCAN single point with band energies (28 atoms, 4×4×4 k-mesh, bands at 4 k-points): 17 s on 4 vCPUs (AMD EPYC).", "Our DFT code, r²SCAN DFPT Γ-point phonons, permittivity and Born charges with their ground state (28 atoms, 3×3×3 k-mesh, further k-points of its own for the field's response): 50 s on 16 vCPUs (AMD EPYC).", "pydefect, finite-size charge corrections, 20 runs: 2 to 3 s each on 4 vCPUs (AMD EPYC), summing to 49 s.", "Our DFT code, r²SCAN single point, 6 runs (56 atoms, 1 k-point): from 13 s to 28 s (spin-polarised, charged cell) on 4 vCPUs (Intel Xeon), summing to 1.9 min.", "Its runs, timed or not, include those on the perfect crystal, and any on an element, but not those behind its hull of competing phases."]}}